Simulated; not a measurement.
{"formula": "MgInAlS4", "space_group": "I-4", "property": "Seebeck coefficient against doping and temperature", "of": {"carriers": "electrons"}, "method": {"name": "Boltzmann equation at a constant relaxation time, on HSE06's bands with spin–orbit coupling, as our own script fitted them to its levels and r²SCAN's", "program": "The DFT code and BoltzTraP2 26.3.1", "known_error": "In our only tests with gaps over 1 eV in r²SCAN, on three oxides and TiCoSb, whose gaps reach 2.2 eV, it fell short of all 14 measured coefficients, typically by a third."}, "notes": ["BoltzTraP2 interpolated the bands from 220 k-points that symmetry leaves distinct, and misses further points near the edges by about 1 meV.", "Each mass is that of one parabolic band with as many electrons and the same conductivity or Seebeck coefficient.", "The values without an axis are for grains of all orientations side by side.", "While one sign of carrier conducts, the coefficient depends on how the relaxation time changes with energy, and not on its length. The second set of values has scattering in proportion to the density of states, which in doped crystals missed measurements by more, nearly always falling short, and sometimes had the wrong sign.", "The highest power factor is sought among the dopings of 10¹⁷ to 10²¹ per cm³ that give the coefficient the carriers' own sign, and leave the Fermi level within 0.5 eV of the gap.", "Doping only moves the Fermi level in the static crystal's bands, which is crude at 10²¹ per cm³. Phonon drag and polarons are left out, and whether the crystal can be so doped or so heated isn't calculated.", "The remaining notes are on the crystal's structure and ground state.", "The gap in r²SCAN is typically 20 to 30% too narrow, by our tests."], "caution": "Some of these results are doubtful; see the notes after them.", "values": {"net_doping_per_cm3": [1e+18, 1e+19, 1e+20, 1e+21], "seebeck_coefficient_microvolt_per_K": {"300 K": [-341, -158, -44, null], "600 K": [-432, -240, -86, null], "900 K": [-487, -292, -123, null]}, "seebeck_coefficient_with_scattering_by_density_of_states_microvolt_per_K": {"300 K": [-290, -117, -20, null], "600 K": [-379, -189, -45, null], "900 K": [-429, -235, -69, null]}, "seebeck_coefficient_by_axis_microvolt_per_K": {"a": {"300 K": [-341, -159, -44, null], "600 K": [-432, -240, -86, null], "900 K": [-488, -293, -124, null]}, "c": {"300 K": [-341, -158, -44, null], "600 K": [-431, -239, -84, null], "900 K": [-485, -290, -119, null]}}, "conductivity_over_relaxation_time_1e18_per_ohm_m_s": {"300 K": [0.09, 0.88, 7.6, null], "600 K": [0.084, 0.83, 7.3, null], "900 K": [0.079, 0.78, 6.9, null]}, "conductivity_over_relaxation_time_by_axis_1e18_per_ohm_m_s": {"a": {"300 K": [0.096, 0.94, 8.2, null], "600 K": [0.091, 0.89, 7.9, null], "900 K": [0.085, 0.84, 7.5, null]}, "c": {"300 K": [0.076, 0.75, 6.4, null], "600 K": [0.072, 0.71, 6.2, null], "900 K": [0.067, 0.66, 5.8, null]}}, "fermi_level_above_the_conduction_band_bottom_eV": {"300 K": [-0.04, 0.04, 0.23, null], "600 K": [-0.13, 0.0, 0.22, null], "900 K": [-0.25, -0.06, 0.2, null]}, "conductivity_mass_in_electron_masses": {"300 K": [0.31, 0.32, 0.37, null], "600 K": [0.33, 0.34, 0.38, null], "900 K": [0.36, 0.36, 0.41, null]}, "seebeck_mass_in_electron_masses": {"300 K": [0.3, 0.31, 0.32, null], "600 K": [0.31, 0.31, 0.32, null], "900 K": [0.32, 0.32, 0.33, null]}, "highest_power_factor_over_relaxation_time_1e10_W_per_m_K2_s": {"300 K": 2.2, "600 K": 6.0, "900 K": 11}, "doping_at_that_power_factor_per_cm3": {"300 K": 2e+19, "600 K": 4e+19, "900 K": 8e+19}, "seebeck_coefficient_at_that_power_factor_microvolt_per_K": {"300 K": -130, "600 K": -140, "900 K": -139}, "gap_of_these_bands_eV": 3.57}, "structure": {"cell": {"a": 5.716, "c": 10.312}, "sites": [["Mg", "2a", 0, 0, 0], ["In", "2b", 0, 0, 0.5], ["Al", "2c", 0, 0.5, 0.25], ["S", "8g", 0.2371, 0.2599, 0.1368]], "relaxed_in": "r²SCAN", "starting_structure": "a calculated one, made by putting other elements into a structure from the Materials Project or the Crystallography Open Database and relaxing it with the learned potential PET-OMat"}, "ground_state": {"method": "r²SCAN", "program": "dft", "energy_above_hull_meV_per_atom": 15, "magnetic_order": "none"}, "notes_on_the_results": {"notes": ["The bands are r²SCAN's, corrected by a fit to HSE06's own levels at 56 k-points. Near the edges the fit misses a point that is left out of it by about 2 meV, on average.", "The bands have a gap of 3.57 eV, against a gap of 2.99 eV in r²SCAN with spin–orbit coupling.", "Within 0.3 eV of their bottom, the conduction bands have minima at Γ (one valley).", "A null Seebeck coefficient at one doping is where the Fermi level would lie over 0.5 eV beyond the gap, which wasn't calculated."]}, "run_times": {"this_property": ["r²SCAN+SOC single point with band energies, 4 runs (7 atoms, 4×4×4 k-mesh): from 8 s (bands at 20 k-points) to 31 s (bands at 185 k-points) on 16 vCPUs (AMD EPYC), summing to 59 s.", "r²SCAN+SOC single point with band energies (7 atoms, 4×4×4 k-mesh, bands at 8 k-points): 14 s on 4 vCPUs (AMD EPYC).", "Gaussian-process model of a hybrid's correction to the bands, 3 runs: 2 to 3 s each on 4 vCPUs (Intel Xeon), summing to 8 s.", "HSE06+SOC single point with band energies, 2 runs (7 atoms, 32 k-points, light settings): 64 s (bands at 20 k-points) and 76 s (bands at 28 k-points) on 16 vCPUs (AMD EPYC).", "BoltzTraP2, band interpolation and Boltzmann transport (7 atoms, 14 bands, 220 irreducible k-points): 7 s on 4 vCPUs (Intel Xeon).", "BoltzTraP2, band interpolation and search for valleys (7 atoms, 14 bands, 220 irreducible k-points): 3 s on 4 vCPUs (Intel Xeon).", "Together these used 55 vCPU-minutes."]}}